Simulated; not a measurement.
{"formula": "Cu2MgSiSe3S", "space_group": "Cm", "property": "second-order optical susceptibility", "method": {"name": "r²SCAN perturbation theory to third order, for the electrons at low frequency with the ions held", "program": "The DFT code, with our own scripts for the figures over directions", "known_error": "In our tests on CdTe, ZnGeP₂, GaAs and ZnO, whose gaps in r²SCAN are under 1.5 eV, the largest entries were 1.2, 1.2, 1.35 and 3.2 times those measured with infrared light (ZnO's by Zu et al., arXiv:2304.14532), and a smaller entry was far rougher."}, "notes": ["The response has local fields but no excitons, and keeps r²SCAN's own gap, which is about 1.5 eV on its k-mesh, though a mesh can miss the band edges.", "d is half of χ⁽²⁾, in Voigt's notation with x along a, y along b and z normal to both. Symmetry, and Kleinman's at low frequency, gives the entries that aren't listed, and all change sign in the inverted crystal.", "A powder's d is Kurtz and Perry's root mean square over orientations, which ignores phase matching. The largest d is a size, without its sign.", "Copper's filled 3d levels lie too high in r²SCAN, which often makes the gap far too narrow, so the electrons' response may be several times too large.", "The remaining notes are on the crystal's structure and ground state.", "r²SCAN puts Cu's and Ag's filled d levels too high, so such a compound's gap is typically 0.6 to 1.1 eV too narrow, and can close."], "structure": {"cell": {"a": 7.922, "b": 7.937, "c": 6.629, "beta": 126.18}, "sites": [["Cu", "4b", 0, 0.2359, 0], ["Mg", "2a", 0.4812, 0, 0.4739], ["Si", "2a", 0.9988, 0, 0.4828], ["Se", "2a", 0.6395, 0, 0.2252], ["Se", "4b", 0.1235, 0.2298, 0.7423], ["S", "2a", 0.0955, 0, 0.2384]], "relaxed_in": "r²SCAN", "starting_structure": "a calculated one from the Open Quantum Materials Database"}, "values": {"powder_d_pm_per_V": 8.6, "largest_d_with_pump_and_harmonic_polarised_alike_pm_per_V": 13.8, "light_polarised_for_that_d": "at θ = 51° from z and φ = 92° from x", "d_pm_per_V": {"d32": 10.9, "d31": -8.08, "d33": 5.45, "d11": 1.5, "d12": -0.74, "d13": -0.61}, "refractive_indices_for_light_polarised": {"at θ = 84° from z and φ = 180° from x": 2.567, "along b": 2.6, "at θ = 6° from z and φ = 0° from x": 2.703}, "miller_ratio_pm_per_V": 0.042}, "ground_state": {"method": "r²SCAN", "program": "dft", "energy_above_hull_meV_per_atom": 20, "magnetic_order": "none"}, "notes_on_the_results": {"notes": ["Miller's ratio is the powder's d over the cube of the mean linear susceptibility. The run bounds its own numerical error at 0.05 pm/V in an entry of d."]}, "run_times": {"this_property": ["r²SCAN DFPT Raman tensors and χ⁽²⁾ with their ground state (8 atoms, 4×4×4 k-mesh, 448-point k-mesh for the density and further k-points of its own for the field's response): 6.5 min on 16 vCPUs (AMD EPYC)."]}}